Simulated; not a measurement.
{"formula": "V2Te3", "space_group": "C2/m", "property": "magnetic moments under pressure", "method": {"name": "r²SCAN+rVV10, from cells of slightly less and more volume with the shape and atoms relaxed, at 0 K", "program": "dft", "known_error": "In our tests of r²SCAN on three strongly magnetic metals, the net moment's fall with pressure was within 12% of the measured one in two of them, but three times too small in YFe₂, and in 29 crystals whose d ln m/d ln V was 1 or more, another meta-GGA found no magnetic order in half, and typically differed by a factor of two in the rest."}, "notes": ["The values leave out spin–orbit coupling.", "The remaining notes are on the crystal's structure and ground state.", "r²SCAN+rVV10 can give a metal moments that are too large, or that the real one lacks, and can choose the wrong order.", "r²SCAN's large moments on V made several metals' volumes over 5% too large in our tests."], "caution": "The crystal's structure or ground state is in some doubt; see the notes after the results.", "structure": {"cell": {"a": 13.894, "b": 4.109, "c": 10.223, "beta": 123.62}, "sites": [["V", "4i", 0.1283, 0, 0.3449], ["V", "4i", 0.2476, 0, 0.1537], ["Te", "4i", 0.1134, 0, 0.8292], ["Te", "4i", 0.3663, 0, 0.4752], ["Te", "4i", 0.3878, 0, 0.8521]], "relaxed_in": "r²SCAN+rVV10", "starting_structure": "a calculated one from the Alexandria database"}, "values": {"hydrostatic_bulk_modulus_GPa": 53.7}, "ground_state": {"method": "r²SCAN+rVV10", "program": "dft", "energy_above_hull_meV_per_atom": 36, "magnetic_order": "antiferromagnetic"}, "notes_on_the_results": {"notes": ["With 2% less and more volume (steps of 0.02 in ln V), and the shape and atoms relaxed, in the same magnetic order, the pressure changes by +1.12 and −1.03 GPa, which is a bulk modulus of 53.7 GPa. Each 1% of volume changes a by 0.42%, b by 0.28% and c by 0.45%, and the angles too.", "The integral of the spin density's size, which is 1.07 μB per atom, changes by −1.25% when squeezed and by +1.17% when stretched, so d ln m/d ln V is 0.60.", "The remaining notes are on the crystal's structure and ground state.", "The crystal's relaxation moved far from the starting structure.", "The crystal's strongest bonds, judged by their lengths, formed layers before its relaxation, and now form a three-dimensional network.", "Another structure of this formula, one built by analogy in space group P-1, lies 31 meV per atom below the crystal."]}, "run_times": {"this_property": ["r²SCAN+rVV10 relaxation in a fixed cell, 9 runs (10 atoms, 400 k-points, spin-polarised): from 58 s (3 steps) to 3.6 min (4 steps) on 16 vCPUs, summing to 19 min."]}}